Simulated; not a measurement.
{"reaction": "Al(hfac)3 → Al(hfac)2 + hfac", "what": "Loss of hfac from tris(hexafluoroacetylacetonato)aluminium as a radical, in the gas", "ligands": {"hfac": "hexafluoroacetylacetonato"}, "about": "Each species is calculated as one uncharged molecule in vacuum, in its lowest form found, whatever its form in a real solid, liquid or vapour. Molecules are chosen to fill series, and some have never been made.", "series": ["Loss of hfac from M(hfac)3 as a radical, in the gas", "Loss of X from AlX3 as a radical, in the gas", "Loss of hfac from Al(hfac)Z2 as a radical, in the gas"], "method": {"program": "The DFT code, in Gaussian basis sets, with all electrons and scalar relativity (X2C).", "structures": "Shapes, conformers and spins were searched with the learned potential OrbMol-v2. The lowest few of each spin were then relaxed in PBE0-D3(BJ), which also gave the harmonic vibrations. That used x2c-TZVPPall on C and H, and the energies' basis on other atoms.", "energies": "Single points on those structures, each with a search for lower electronic states, in x2c-TZVPPall (quadruple zeta from K on) with added diffuse functions, and with no counterpoise correction. Open shells are unrestricted, and so is a singlet where that lowers it. Each species has the spin that is lowest in ωB97M-V, which is the main method. ωB97M(2) is a double hybrid.", "thermal_terms": "An ideal gas at 1 bar, of rigid rotors with PBE0-D3(BJ)'s unscaled harmonic vibrations. The entropy of modes under about 100 cm⁻¹ is damped by Grimme's formula. Only one conformer counts, so entropies and free energies of floppy molecules are rough. All the methods share these terms, and the spin–orbit shift.", "charges_and_bond_orders": "Intrinsic charges and spin populations come from the DFT code's own form of intrinsic atomic orbitals, and bond orders are Wiberg–Mayer indices in similar orbitals.", "spin_orbit_coupling": "Only degenerate radicals' first-order lowering is counted, from their PBE0 orbitals, or for a free atom from the DFT code's built-in PBE atom."}, "check_against_measurements": "This reaction counts as unchecked, as the check had too few cases like it. On 36 measured main-group bond enthalpies (nearly all to H, halogens or alkyls, and none of them to Ga or In), ωB97M-V is off by a mean of 10 kJ/mol (3.1%), and passes the marks that were set beforehand.", "check_of_the_search": "Of 139 random reactions that were searched again, with 2.5 times the effort and other random starts, 0 of 263 species and 2 of 32 saddles came out over 4 kJ/mol lower. The largest fall in a barrier was 41 kJ/mol (13%). The reaction enthalpies moved by a mean of 0.1 kJ/mol (0.04%). That leaves out 1 whose repeat hadn't ended.", "doubts": ["Some of these results are doubtful; see the notes after them."], "products_less_reactants": {"enthalpy_at_298_K_kJ_per_mol": {"ωB97M-V": 461.6, "PBE0-D3(BJ)": 402.8, "r²SCAN-D4": 393.1, "ωB97M(2)": 460.6}, "agreement": "The 4 values agree on its sign. They span 68 kJ/mol, or 15% of ωB97M-V's.", "its_parts_kJ_per_mol": {"ωB97M-V electronic energy": 480.0, "spin–orbit shift": 0.0, "PBE0-D3(BJ) zero-point energy": -19.1, "heating to 298 K": 0.7}, "PBE0-D3(BJ)_entropy_at_298_K_J_per_mol_K": 227, "ωB97M-V_Gibbs_energy_at_1_bar_kJ_per_mol": {"298 K": 394, "500 K": 345, "700 K": 296}, "D3(BJ)_dispersion's_part_of_PBE0's_value_kJ_per_mol": 25.5}, "the_broken_bond_in_PBE0-D3(BJ)": {"ligand": "hfac", "binds": "by 2 of its 2 possible donor atoms", "distances_Å": {"Al–O": [1.881, 1.883]}, "sum_of_those_bonds'_orders": 0.83, "ligand's_intrinsic_charge_e": -0.44, "ligand's_Bader_charge_e": -0.87, "electronic_energy_to_part_the_unrelaxed_fragments_kJ_per_mol": 634, "their_relaxation_afterwards_kJ_per_mol": {"the rest": -177, "the ligand": -36}}, "ceilings_on_the_rate": {"method": "A rough ceiling, as no path was searched: the equilibrium constant, times the rate at which the two products would rejoin if every collision of hard spheres 5 Å across did so, and at most kT/h. A barrier to rejoining, a change of spin or the need to line up makes the real rate lower, perhaps by powers of ten. It's the forward rate alone, in the high-pressure limit, so a small molecule at a reactor's pressure can be far slower, and a surface far faster. The rates aren't checked against measurements, and an error of 10 kJ/mol changes one 8-fold at 300 °C. The methods share their entropies, whose error can be tenfold too, and isn't in the spread.", "200 °C": {"log10_of_the_rate_per_s": {"ωB97M-V": -29.3, "PBE0-D3(BJ)": -22.8, "r²SCAN-D4": -21.7, "ωB97M(2)": -29.2}, "spread_across_methods_in_powers_of_ten": 7.6, "in_ωB97M-V": {"set_by": "the products' parting", "ΔH_kJ_per_mol": 461, "log10_of_the_prefactor_of_exp(−ΔH/RT)_per_s": 21.6}}, "300 °C": {"log10_of_the_rate_per_s": {"ωB97M-V": -20.4, "PBE0-D3(BJ)": -15.0, "r²SCAN-D4": -14.1, "ωB97M(2)": -20.3}, "spread_across_methods_in_powers_of_ten": 6.2, "in_ωB97M-V": {"set_by": "the products' parting", "ΔH_kJ_per_mol": 460, "log10_of_the_prefactor_of_exp(−ΔH/RT)_per_s": 21.6}}, "400 °C": {"log10_of_the_rate_per_s": {"ωB97M-V": -14.1, "PBE0-D3(BJ)": -9.5, "r²SCAN-D4": -8.7, "ωB97M(2)": -14.0}, "spread_across_methods_in_powers_of_ten": 5.3, "in_ωB97M-V": {"set_by": "the products' parting", "ΔH_kJ_per_mol": 459, "log10_of_the_prefactor_of_exp(−ΔH/RT)_per_s": 21.6}}}, "species": [{"species": "Al(hfac)3", "name": "tris(hexafluoroacetylacetonato)aluminium", "formula": "C15H3AlF18O6", "spin": "singlet", "starts_relaxed": {"by the learned potential": 32, "by DFT, until clearly higher": 2}, "in_PBE0-D3(BJ)": {"bonds_to_the_centre": [{"ligand": "hfac", "count": 3, "binds": "by 2 of its 2 possible donor atoms", "distances_Å": {"Al–O": [1.881, 1.883]}, "sum_of_those_bonds'_orders": 0.83, "ligand's_intrinsic_charge_e": -0.44}], "angles_degrees": {"O–Al–O": [89, 90, 180]}, "centre's_charge_e": {"intrinsic": 1.32, "Bader": 2.6}, "dipole_moment_D": 0.06, "highest_filled_level_eV": -8.38, "orbital_gap_eV": 4.88, "zero_point_energy_kJ_per_mol": 540.5, "entropy_at_298_K_J_per_mol_K": 923, "strongest_harmonic_infrared_bands_[cm⁻¹,km/mol]": [[1204, 728], [1246, 1674], [1281, 1586], [1610, 742], [1708, 1365]], "atoms_Å": "Al 0.000 0.000 0.000; F 3.061 -3.059 -1.468; C 3.570 -2.039 -0.784; F 4.578 -2.495 -0.043; F 4.060 -1.154 -1.651; C 2.478 -1.378 0.068; O 1.514 -0.940 -0.604; C 2.627 -1.313 1.447; C 1.637 -0.706 2.208; C 1.776 -0.655 3.735; F 0.741 -1.272 4.302; F 2.893 -1.244 4.158; F 1.790 0.609 4.148; O 0.586 -0.170 1.781; H 3.497 -1.734 1.920; F -1.695 -3.971 1.380; C -2.520 -3.290 0.587; F -2.450 -3.806 -0.636; F -3.762 -3.457 1.040; C -2.109 -1.811 0.559; O -0.942 -1.622 0.141; C -3.009 -0.840 0.979; C -2.625 0.494 0.956; C -3.621 1.579 1.387; F -4.794 1.067 1.755; F -3.834 2.420 0.375; F -3.129 2.270 2.410; O -1.510 0.947 0.605; H -3.994 -1.118 1.311; F -0.849 1.968 -4.753; C -1.076 0.943 -3.933; F -2.392 0.838 -3.755; F -0.643 -0.167 -4.524; C -0.382 1.122 -2.576; O -0.588 0.177 -1.778; C 0.383 2.257 -2.340; C 1.003 2.412 -1.108; C 1.876 3.647 -0.845; F 1.392 4.335 0.185; F 3.117 3.266 -0.550; F 1.929 4.457 -1.900; O 0.941 1.625 -0.133; H 0.498 3.004 -3.106"}}, {"species": "Al(hfac)2", "name": "bis(hexafluoroacetylacetonato)aluminium", "formula": "C10H2AlF12O4", "spin": "doublet", "⟨S²⟩_in_ωB97M-V": 0.774, "starts_relaxed": {"by the learned potential": 32, "by DFT, until clearly higher": 3}, "in_PBE0-D3(BJ)": {"bonds_to_the_centre": [{"ligand": "hfac", "count": 2, "binds": "by 2 of its 2 possible donor atoms", "distances_Å": {"Al–O": [1.751, 1.751]}, "sum_of_those_bonds'_orders": 1.13, "ligand's_intrinsic_charge_e": -0.77}], "angles_degrees": {"O–Al–O": [101, 114]}, "centre's_charge_e": {"intrinsic": 1.53, "Bader": 2.56}, "centre's_intrinsic_spin_population": 0.0, "dipole_moment_D": 0.0, "highest_filled_level_eV": -5.52, "orbital_gap_eV": 1.15, "zero_point_energy_kJ_per_mol": 354.3, "entropy_at_298_K_J_per_mol_K": 689, "strongest_harmonic_infrared_bands_[cm⁻¹,km/mol]": [[328, 1135], [637, 3771], [892, 1666], [1177, 2094], [1268, 4483]], "atoms_Å": "Al 0.000 0.000 0.000; F 3.074 1.961 -2.538; C 3.480 1.565 -1.330; F 3.529 2.644 -0.546; F 4.716 1.082 -1.446; C 2.527 0.535 -0.760; O 1.309 0.976 -0.631; C 2.956 -0.737 -0.425; C 2.095 -1.688 0.095; C 2.578 -3.077 0.456; F 1.916 -4.001 -0.245; F 2.369 -3.325 1.750; F 3.879 -3.227 0.210; O 0.827 -1.509 0.324; H 3.992 -0.996 -0.574; F -2.221 0.712 3.781; C -2.491 1.550 2.778; F -3.798 1.808 2.795; F -1.841 2.691 3.018; C -2.053 0.957 1.455; O -0.780 0.691 1.407; C -2.956 0.737 0.429; C -2.568 0.195 -0.784; C -3.566 -0.039 -1.899; F -3.221 0.647 -2.990; F -4.796 0.336 -1.546; F -3.606 -1.331 -2.229; O -1.355 -0.160 -1.096; H -3.991 0.996 0.579"}}, {"species": "hfac", "name": "the neutral radical of the hexafluoroacetylacetonato ligand", "formula": "C5HF6O2", "smiles": "[O]C(=CC(=O)C(F)(F)F)C(F)(F)F", "spin": "doublet", "⟨S²⟩_in_ωB97M-V": 0.775}], "notes_on_the_results": {"doubts": ["The DFT code warned of Al(hfac)2 in ωB97M-V (changed spin), so that method's value is less sure.", "The DFT code warned of Al(hfac)2 in ωB97M(2) (changed spin), so that method's value is less sure.", "The DFT code warned of Al(hfac)2 in r²SCAN-D4 (changed spin), so that method's value is less sure."]}, "run_times": ["search over shapes, conformers and spins, with the learned potential OrbMol-v2, 3 runs (14 to 43 atoms): 67 to 685 s each on 4 vCPUs (AMD EPYC).", "PBE0-D3(BJ) relaxations and vibrations, in the DFT code (43 atoms): 801 s on 32 vCPUs (AMD EPYC).", "single points in four functionals, with PBE0's charges and bond orders, in the DFT code (43 atoms): 582 s on 32 vCPUs (Intel Xeon).", "PBE0-D3(BJ) relaxations and vibrations, in the DFT code (29 atoms): 8,260 s on 16 vCPUs (AMD EPYC).", "single points in four functionals, with PBE0's charges and bond orders, in the DFT code (29 atoms): 435 s on 16 vCPUs (AMD EPYC).", "PBE0-D3(BJ) relaxations and vibrations, in the DFT code (14 atoms): 222 s on 8 vCPUs (AMD EPYC).", "single points in four functionals, with PBE0's charges and bond orders, in the DFT code (14 atoms): 73 s on 8 vCPUs (AMD EPYC).", "PBE0-D3(BJ) single points of the two unrelaxed fragments, in the DFT code (29 atoms): 42 s on 16 vCPUs (AMD EPYC)."]}